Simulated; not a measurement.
{"formula": "Mn3Rh4Ga", "space_group": "I4/mmm", "property": "orbital make-up of the electronic states", "method": {"name": "r²SCAN, with Löwdin's projections of the states", "program": "our DFT code", "known_error": "In our tests on 61 crystals, our DFT code and VASP agreed within 0.05 eV on a centre and 1 point on a share nine times in ten, but another choice of orbitals often changes a share by 10 to 60% of itself, and typically moves a centre by 0.1 eV, or by 0.3 for an early metal's d and 0.7 for a metal's p."}, "notes": ["Our DFT code projects the states on free atoms' orbitals, made orthogonal by Löwdin's method, and our own script averages over energy, so counts and shares are approximate.", "A shell's centre is the mean energy of the middle 80% of its filled states, over all its element's atoms, and its marks are the means around their 10% and 90% points. Its count includes its share of the bonds, so a formally empty shell has one too.", "Energies are from the Fermi level, and states are counted down to −12 eV, or −17 for Ga 4s and Ga 4p. A shell may have gaps between its marks, so its centre is a mean and needn't be a level. Weight in a distant band can pull a mark far out, and the centre too.", "Densities of states are of both spins, and are converged to about 5%, except beside narrow peaks and in dips. Those at the Fermi level are averaged over about 0.1 eV, so beside a steep edge they take in its tail.", "The rest of the states lies in shells that aren't named, such as most elements' outer s, or in no orbital, as between the atoms. Most metals' empty p shells aren't projected on, so their neighbours' counts and shares take in part of that weight.", "The remaining notes are on the crystal's structure and ground state.", "r²SCAN can give a metal moments that are too large, or that the real one lacks, and can choose the wrong order.", "r²SCAN's large moments on Mn made several metals' volumes over 5% too large in our tests."], "caution": "The crystal's structure or ground state is in some doubt; see the notes after the results.", "structure": {"cell": {"a": 4.243, "c": 12.3}, "sites": [["Mn", "2a", 0, 0, 0], ["Mn", "4e", 0, 0, 0.2501], ["Rh", "8g", 0, 0.5, 0.1226], ["Ga", "2b", 0, 0, 0.5]], "relaxed_in": "r²SCAN", "starting_structure": "a calculated one from the Alexandria database"}, "values": {"filled_shells": {"Mn 3d": {"electrons_per_atom": 5.5, "centre_eV": -2.83, "lower_mark_eV": -4.7, "upper_mark_eV": -1.0}, "Rh 4d": {"electrons_per_atom": 8.5, "centre_eV": -2.65, "lower_mark_eV": -4.7, "upper_mark_eV": -0.9}, "Ga 4s": {"electrons_per_atom": 1.2, "centre_eV": -7.29, "lower_mark_eV": -8.8, "upper_mark_eV": -2.1}, "Ga 4p": {"electrons_per_atom": 2.3, "centre_eV": -3.87, "lower_mark_eV": -5.9, "upper_mark_eV": -1.1}}, "states_at_the_fermi_level_per_eV_per_atom": 0.63, "mean_states_per_eV_per_atom_in_ranges_from_the_fermi_level": {"−1.5 to 0 eV": 1.04, "−0.3 to 0 eV": 0.57, "0 to 0.3 eV": 0.53, "0 to 1.5 eV": 0.42}, "shares_at_the_fermi_level_percent": {"Rh 4d": 67, "Mn 3d": 19, "Ga 4p": 3, "Ga 4s": 1, "the rest": 10}, "states_at_the_fermi_level_per_eV_per_atom_of_its_element": {"Mn 3d": 0.32, "Rh 4d": 0.84, "Ga 4s": 0.05, "Ga 4p": 0.17}}, "ground_state": {"method": "r²SCAN", "program": "our DFT code", "energy_above_hull_meV_per_atom": 2, "magnetic_order": "antiferromagnetic"}, "notes_on_the_results": {"notes": ["Within 1.5 eV of the Fermi level the density of states, per eV and atom and averaged over about 0.1 eV, is highest (1.90) at the lower end of that range. Within 1.5 eV of the Fermi level it is lowest (0.23) at +0.65 eV.", "The remaining notes are on the crystal's structure and ground state.", "In its magnetic order, a distortion strains the crystal by up to 0.4%, which is averaged out in the structure that is given."]}, "run_times": {"this_property": ["Our DFT code, r²SCAN single point with density of states (16 atoms, 405 k-points, 2,048-point k-mesh for the density of states, spin-polarised): 5.6 min on 16 vCPUs (AMD EPYC)."]}}